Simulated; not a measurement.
{"formula": "Pd6Cu5Au", "space_group": "Cmmm", "property": "orbital make-up of the electronic states", "method": {"name": "r²SCAN, with Löwdin's projections of the states", "program": "our DFT code", "known_error": "In our tests on 61 crystals, our DFT code and VASP agreed within 0.05 eV on a centre and 1 point on a share nine times in ten, but another choice of orbitals often changes a share by 10 to 60% of itself, and typically moves a centre by 0.1 eV, or by 0.3 for an early metal's d and 0.7 for a metal's p."}, "notes": ["Our DFT code projects the states on free atoms' orbitals, made orthogonal by Löwdin's method, and our own script averages over energy, so counts and shares are approximate.", "A shell's centre is the mean energy of the middle 80% of its filled states, over all its element's atoms, and its marks are the means around their 10% and 90% points. Its count includes its share of the bonds, so a formally empty shell has one too.", "Energies are from the Fermi level, and states are counted down to −12 eV. A shell may have gaps between its marks, so its centre is a mean and needn't be a level. Weight in a distant band can pull a mark far out, and the centre too.", "Densities of states are of both spins, and are converged to about 5%, except beside narrow peaks and in dips. Those at the Fermi level are averaged over about 0.1 eV, so beside a steep edge they take in its tail.", "The rest of the states lies in shells that aren't named, such as most elements' outer s, or in no orbital, as between the atoms. Most metals' empty p shells aren't projected on, so their neighbours' counts and shares take in part of that weight.", "These states are calculated without spin–orbit coupling, which would split Au 5d."], "values": {"filled_shells": {"Pd 4d": {"electrons_per_atom": 9.5, "centre_eV": -2.29, "lower_mark_eV": -4.5, "upper_mark_eV": -0.4}, "Cu 3d": {"electrons_per_atom": 9.8, "centre_eV": -1.9, "lower_mark_eV": -3.5, "upper_mark_eV": -0.7}, "Au 5d": {"electrons_per_atom": 9.7, "centre_eV": -4.12, "lower_mark_eV": -5.4, "upper_mark_eV": -1.2}}, "states_at_the_fermi_level_per_eV_per_atom": 0.55, "mean_states_per_eV_per_atom_in_ranges_from_the_fermi_level": {"−1.5 to 0 eV": 2.59, "−0.3 to 0 eV": 1.47, "0 to 0.3 eV": 0.28, "0 to 1.5 eV": 0.23}, "shares_at_the_fermi_level_percent": {"Pd 4d": 49, "Cu 3d": 30, "Au 5d": 6, "the rest": 14}, "states_at_the_fermi_level_per_eV_per_atom_of_its_element": {"Pd 4d": 0.54, "Cu 3d": 0.4, "Au 5d": 0.4}}, "structure": {"cell": {"a": 4.226, "b": 12.698, "c": 6.179}, "sites": [["Pd", "4k", 0, 0, 0.2322], ["Pd", "8n", 0, 0.3282, 0.2443], ["Cu", "2b", 0.5, 0, 0], ["Cu", "4i", 0, 0.1668, 0], ["Cu", "4j", 0, 0.1636, 0.5], ["Au", "2c", 0.5, 0, 0.5]], "relaxed_in": "r²SCAN", "starting_structure": "a calculated one from the Alexandria database"}, "ground_state": {"method": "r²SCAN", "program": "our DFT code", "energy_above_hull_meV_per_atom": 23, "magnetic_order": "none"}, "notes_on_the_results": {"notes": ["Within 1.5 eV of the Fermi level the density of states, per eV and atom and averaged over about 0.1 eV, is highest (4.53) at −1.30 eV. It stays above half of that from −1.58 to −0.93 eV, which reaches beyond those 1.5 eV. Within 1.5 eV of the Fermi level it is lowest (0.18) at +1.15 eV."]}, "run_times": {"this_property": ["Our DFT code, r²SCAN single point with density of states (12 atoms, 486 k-points, 2,816-point k-mesh for the density of states): 34 s on 16 vCPUs (AMD EPYC)."]}}